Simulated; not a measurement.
{"formula": "CsPbIBr2", "space_group": "P4/mbm", "property": "spin–orbit splittings at the band edges", "method": {"name": "r²SCAN with spin–orbit coupling", "program": "dft", "known_error": "In our tests on 11 semiconductors with no atom heavier than tellurium, r²SCAN's split-off energies were typically 5% under the measured ones (in Carrier and Wei, arXiv:cond-mat/0403409), while its gaps are usually too narrow, and its spin splittings have had only one test against measurement (Sakano et al., arXiv:1205.3005)."}, "notes": ["The bands, and so the gap, were made self-consistent with spin–orbit coupling, with no atom moved.", "The crystal has an inversion, which with time reversal keeps every level twofold, so no band's spins are split.", "The remaining notes are on the crystal's structure and ground state.", "Without spin–orbit coupling, the gap in r²SCAN+rVV10 of a compound of Pb, Bi or Po can be far wider than the real one, as it is in PbTe and Bi₂Te₃.", "With spin–orbit coupling a gap in r²SCAN+rVV10 is usually too narrow, so it needn't be nearer the real one than the gap without."], "structure": {"cell": {"a": 8.078, "c": 6.367}, "sites": [["Cs", "2c", 0, 0.5, 0.5], ["Pb", "2a", 0, 0, 0], ["I", "2b", 0, 0, 0.5], ["Br", "4g", 0.175, 0.675, 0]], "relaxed_in": "r²SCAN+rVV10", "starting_structure": "a calculated one, made by putting other elements into a structure from the Materials Project or the Crystallography Open Database and relaxing it with the learned potential PET-OMat"}, "values": {"r²SCAN_gap_without_the_coupling_eV": 1.91, "r²SCAN_gap_with_the_coupling_eV": 1.02, "valence_top_at": "Z", "conduction_bottom_at": "Z", "valence_spin_splitting_meV": 0, "valence_spin_splitting_coefficient_α_eV_Å": 0, "conduction_spin_splitting_meV": 0, "conduction_spin_splitting_coefficient_α_eV_Å": 0}, "ground_state": {"method": "r²SCAN+rVV10", "program": "dft", "energy_above_hull_meV_per_atom": 21, "magnetic_order": "none"}, "notes_on_the_results": {"notes": ["Without the coupling, neither edge is a threefold level that lies clear of the other bands, so no split-off energy is given."]}, "run_times": {"this_property": ["r²SCAN single point, 2 runs (10 atoms): 9 s (24 k-points) and 19 s (96 k-points) on 4 vCPUs (Intel Xeon).", "r²SCAN single point with band energies (10 atoms, 24 k-points, bands at 59 k-points): 6 s on 16 vCPUs (AMD EPYC).", "r²SCAN single point with band energies (10 atoms, 24 k-points, bands at 15 k-points): 9 s on 4 vCPUs (AMD EPYC).", "r²SCAN+SOC single point with band energies (10 atoms, 24 k-points, with a search for the band edges over many further k-points): 10 s on 16 vCPUs (AMD EPYC).", "Together these used 6.7 vCPU-minutes."]}}